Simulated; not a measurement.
{"formula": "RhSF", "space_group": "P3m1", "property": "point defect", "of": {"defect": "interstitial S"}, "method": {"name": "DD-RSH-CAM supercell at one k-point, with the atoms held where r²SCAN+rVV10 left them after a search in PBEsol, and corrected for its size", "program": "VASP 6.6.1, with our DFT code for the band gap and the permittivities, and pydefect 0.10.1 for the correction"}, "notes": ["Charges from 0 to −2 were calculated, in a supercell of 54 atoms whose images lie 9.8 Å apart. There, at one mean-value k-point, away from Γ, VASP relaxed twelve defect structures with PBEsol, and then, with r²SCAN+rVV10, the best at each charge that the defect held. A relaxation stops, often at its first step in the second functional, once it is predicted to gain under 4 meV more in the first or 8 meV in the second, and that gain is counted. One that runs out of steps may have up to 50 meV left. The size correction (after Kumagai and Oba) uses a static permittivity of 5.0 to 17.5 by axis.", "VASP then ran DD-RSH-CAM on three of the defect's structures and on the perfect cell, with the atoms held. Those are the states that were stable in r²SCAN or might become so, and the hybrid hasn't tested any other charge. The valence-band top is the perfect cell's highest level, moved by r²SCAN's step from its k-point to the true top, and the gap of 2.4 eV is DD-RSH-CAM's by our DFT code. DD-RSH-CAM's share of exact exchange falls from 100% at short range to 11% at long range, which is the inverse of the crystal's electronic permittivity, and is half way between at 0.4 Å. Where a band edge is made of d levels whose shell isn't full, DD-RSH-CAM's gap can be far too wide: by 1 to 3 eV in the monoxides from MnO to NiO (Liu et al., 2020, J. Phys.: Condens. Matter 32, 015502). In our tests it is 0.7 eV too wide in TiO₂, whose shell is empty, and in LiCoO₂, whose cobalt has no moment, it is 6.5 eV where HSE06 gives 4.2.", "Only its likeliest places were calculated, so a lower one may have been missed. Only the nearest neighbours are listed, so longer bonds may be left out.", "The remaining notes are on the crystal's structure and ground state.", "In our tests on compounds of Rh, Ir, Pd, Pt or Au with oxygen or a halogen, the gap in r²SCAN+rVV10 was typically 30 to 50% narrower than HSE06's, which may itself be too wide."], "caution": "Some of these results are doubtful; see the notes after them.", "structure": {"cell": {"a": 3.276, "c": 4.817}, "sites": [["Rh", "1a", 0, 0, 0], ["S", "1b", "1/3", "2/3", 0.2467], ["F", "1c", "2/3", "1/3", 0.7524]], "relaxed_in": "r²SCAN+rVV10", "starting_structure": "a guess, made by putting other elements into another crystal's structure, and relaxing or resizing it with learned potentials"}, "values": {"host_band_gap_eV": 2.38, "stable_charges": [0], "further_charges_may_be_stable": true, "transition_levels": []}, "ground_state": {"method": "r²SCAN+rVV10", "program": "our DFT code", "energy_above_hull_meV_per_atom": 0, "magnetic_order": "none"}, "notes_on_the_results": {"notes": ["The defect is neutral at every Fermi level, with no level found in the gap. No positive state was found to be stable in the gap. No negative state was found to be stable in the gap (though the crossing (0/−1) lies only 0.21 eV inside the conduction band).", "Counting from the valence-band top, the study from r²SCAN+rVV10's energies, in HSE06's gap of 2.0 eV, has (0/−1) at 1.94 eV. That puts (0/−1) 0.10 eV below HSE06's conduction-band bottom.", "At a charge of 0, it has 1 F at 1.72 Å, and one F atom has moved 1.4 Å away from it.", "At a charge of 0, DD-RSH-CAM leaves a force of 1.9 eV/Å, net of any in the perfect cell, on an atom, so that state might gain up to some tenths of an eV by relaxing.", "This method has missed carriers that trap themselves on low-spin Co in its oxides, so it may miss one on Rh here, and a level near a band edge may in truth be deeper. No run was made at a positive charge, since the search stops where PBEsol shows no level of the defect's own for more holes, so such a state isn't ruled out."], "on_the_method": {"known_error": "This sort of defect wasn't checked systematically, but donors' levels deeper than 0.1 eV were 0.4 eV from measured ones on average, and anion vacancies' 0.2 eV."}}, "run_times": {"this_property": ["Our DFT code, r²SCAN DFPT permittivity and Born charges with their ground state (3 atoms, 384 k-points, further k-points of its own for the field's response): 7 s on 4 vCPUs (AMD EPYC).", "Our DFT code, RPA@r²SCAN dielectric matrix at one q-point with its ground state (3 atoms, 18 k-points, 402 empty bands, 150 eV screening cutoff): 9 s on 4 vCPUs (Intel Xeon).", "Our DFT code, DD-RSH-CAM single point (3 atoms, 384 k-points): 12 s on 16 vCPUs (Intel Xeon).", "Our DFT code, DD-RSH-CAM's screened stand-in single point with band energies (3 atoms, 384 k-points, bands at 3 k-points): 46 s on 16 vCPUs (Intel Xeon).", "Our DFT code, r²SCAN single point, 2 runs (3 atoms): 3 s (972 k-points) and 4 s (240 k-points) on 4 vCPUs.", "Our DFT code, r²SCAN single point with band energies, 3 runs (3 atoms, 240 k-points): from 3 s (bands at 17 k-points) to 6 s (bands at 193 k-points) on 4 vCPUs (AMD EPYC), summing to 13 s.", "Our DFT code, HSE06 single point with band energies (3 atoms, 384 k-points, bands at 3 k-points): 14 s on 16 vCPUs (Intel Xeon).", "Our DFT code, r²SCAN single point with band energies (3 atoms, 450 k-points, bands at 4 k-points): 7 s on 4 vCPUs (Intel Xeon).", "Our DFT code, r²SCAN DFPT Γ-point phonons, permittivity and Born charges with their ground state (3 atoms, 384 k-points, further k-points of its own for the field's response): 19 s on 4 vCPUs (Intel Xeon).", "pydefect, finite-size charge corrections, 8 runs: 2 to 3 s each on 4 vCPUs, summing to 18 s.", "Its runs, timed or not, include those on the perfect crystal, and the semilocal search for the defect's structures."]}}